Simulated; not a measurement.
{"formula": "CoIr5", "space_group": "C2/m", "property": "plasma frequency and Fermi velocity", "method": {"name": "r²SCAN", "program": "The DFT code and BoltzTraP2 26.3.1", "known_error": "In our tests on 28 metals, its plasma frequencies missed the measured ones by 13% in the median and were mostly too high, most of all in the magnets Fe and FeSn, at 1.7 and 2.6 times the measured."}, "notes": ["BoltzTraP2 interpolated the bands from 15811 irreducible k-points. The sums over the Fermi surface are at 300 K, without spin–orbit coupling. The plasma frequency is Drude's, unscreened. All electrons are taken to have one mean free path λ, which isn't calculated. Correlations that make electrons heavier are left out.", "These are the figures of the magnetic order that is given, and can change much with that order.", "The remaining notes are on the crystal's structure and ground state.", "r²SCAN puts the magnetic metals Cr, Fe and Co too low in energy beside many of their compounds, so one that has been made can seem unstable, most of all where that element is among its competing phases.", "r²SCAN can give a metal moments that are too large, or that the real one lacks, and can choose the wrong order."], "values": {"plasma_frequency_eV": 5.65, "rms_fermi_velocity_1e5_m_per_s": 4.28, "resistivity_times_mean_free_path_1e-16_ohm_m2": 7.3, "lowest_plasma_frequency_eV": 4.21, "highest_plasma_frequency_eV": 7.33, "resistivity_times_mean_free_path_along_best_axis_1e-16_ohm_m2": 4.7, "resistivity_times_mean_free_path_along_worst_axis_1e-16_ohm_m2": 11.7}, "structure": {"cell": {"a": 11.689, "b": 2.698, "c": 5.383, "beta": 103.24}, "sites": [["Co", "2a", 0, 0, 0], ["Ir", "2c", 0, 0, 0.5], ["Ir", "4i", 0.3343, 0, 0.6705], ["Ir", "4i", 0.3344, 0, 0.1648]], "relaxed_in": "r²SCAN", "starting_structure": "a calculated one from the Alexandria database"}, "ground_state": {"method": "r²SCAN", "program": "dft", "energy_above_hull_meV_per_atom": 16, "magnetic_order": "antiferromagnetic"}, "notes_on_the_results": {"notes": ["The plasma frequency is 7.33 eV along b, 4.94 at 26° from the normal to the ab plane and 4.21 at 4° from [10−1], with a root mean square of 5.65. On their own k-mesh, these sums have 0.92 states per eV and atom at the Fermi level.", "The resistivity times λ is 4.70 × 10⁻¹⁶ Ω m² along b, 8.86 at 23° from the normal to the ab plane and 11.7 along [10−1], with a harmonic mean of 7.30."]}, "run_times": {"this_property": ["r²SCAN single point with band energies, 70 runs (12 atoms, 540 k-points, spin-polarised): from 45 s (bands at 314 k-points) to 94 s (bands at 427 k-points) on 16 vCPUs (AMD EPYC), summing to 74 min.", "BoltzTraP2, band interpolation and Boltzmann transport, 4 runs (12 atoms, 32 bands): from 14 s (148 irreducible k-points) to 47 s (2,378 irreducible k-points) on 4 vCPUs (AMD EPYC), summing to 1.7 min.", "BoltzTraP2, band interpolation and Boltzmann transport, 2 runs (12 atoms, 32 bands): 5.8 min (7,229 irreducible k-points) and 16 min (15,811 irreducible k-points) on 32 vCPUs.", "Together these used 32 vCPU-hours."]}}